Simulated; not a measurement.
{"formula": "TaNi14Al", "space_group": "P4/mmm", "property": "relaxed structure and formation energy", "method": {"name": "r²SCAN", "program": "dft", "known_error": "On magnetic metals in our tests, it missed measured formation enthalpies by 0.08 eV per atom and volumes by 2% on average. Its competing phases and elements may have used any of our builds. Put on one zero, their energies agreed within 0.13 meV per atom in nine of ten, but about one magnetic run in fifty ended in another state."}, "notes": ["A learned potential took the relaxation's first steps, and DFT finished it. No distortion of lower symmetry was looked for, except any that an order of spins or orbitals brings, so the crystal may be unstable against one.", "The values with spin–orbit coupling rest on a further run, with no atom moved and the spins started along c. All the others leave it out.", "The hull is built from a list of measured and predicted phases of these elements, in the same method. Most of those were relaxed by a learned potential and then loosely by DFT, which in a few left the potential's cell as it was.", "In our tests the cohesive energies of 22 transition metals missed by 0.4 eV per atom on average, and a compound carries its elements' errors in proportion.", "The states at the Fermi level are averaged over about 0.1 eV.", "A label such as Ni1 counts that element's sites, in the structure's order.", "The formation energy is relative to bcc Ta, ferromagnetic fcc Ni and fcc Al.", "Our list of phases has no other structure of this formula, so none was compared.", "r²SCAN can give a metal moments that are too large, or that the real one lacks, and can choose the wrong order."], "values": {"formation_energy_eV_per_atom": -0.157, "energy_above_hull_meV_per_atom": 49, "cohesive_energy_eV_per_atom": 4.95, "band_gap_eV": 0.0, "states_at_fermi_level_per_eV_per_atom": 1.02, "unenhanced_sommerfeld_coefficient_mJ_per_K2_per_mol_of_atoms": 2.4, "density_g_per_cm3": 9.69, "volume_Å3_per_atom": 11.03, "magnetic_order": "ferromagnetic", "kind_of_order_is_decided_in_this_method": true, "net_moment_μB_per_formula_unit": 6.47, "formation_energy_with_spin_orbit_eV_per_atom": -0.159, "band_gap_with_spin_orbit_eV": 0.0, "states_at_fermi_level_with_spin_orbit_per_eV_per_atom": 1.03, "dimensions_of_bonding": 3, "is_polar": false, "nearest_neighbours_Å": {"Ni–Ni": 2.45, "Ni–Al": 2.5, "Ta–Ni": 2.5}, "neighbours": {"Ta": "12 Ni (4 at 2.50 and 8 at 2.54 Å) [cuboctahedron]", "Ni1, Ni2 and Ni3": "12 Ni at 2.45 to 2.50 Å [cuboctahedron]", "Ni4": "2 Ta at 2.50 Å, 2 Al at 2.50 Å and 8 Ni at 2.53 Å [cuboctahedron]", "Ni5": "10 Ni at 2.45 to 2.53 Å, 1 Al at 2.52 Å and 1 Ta at 2.54 Å [cuboctahedron]", "Al": "12 Ni (4 at 2.50 and 8 at 2.52 Å) [cuboctahedron]"}, "shortest_distances_of_other_pairs_Å": {"Ta–Al": 3.54}, "lowest_mixture_of_other_formulas": [{"formula": "TaNi6Al", "space_group": "P4/mmm", "share_of_atoms": 0.5, "formation_energy_eV_per_atom": -0.413, "structure_is_by_analogy": true}, {"formula": "Ni", "share_of_atoms": 0.5}], "energy_above_that_mixture_meV_per_atom": 49}, "structure": {"cell": {"a": 5.002, "c": 7.053}, "sites": [["Ta", "1a", 0, 0, 0], ["Ni", "1b", 0, 0, 0.5], ["Ni", "1d", 0.5, 0.5, 0.5], ["Ni", "2e", 0, 0.5, 0.5], ["Ni", "2f", 0, 0.5, 0], ["Ni", "8r", 0.2522, 0.2522, 0.2572], ["Al", "1c", 0.5, 0.5, 0]], "relaxed_in": "r²SCAN", "before_relaxation": {"source": "a calculated one from the Alexandria database", "space_group": "P4/mmm", "cell": {"a": 5.061, "c": 7.112}, "sites": [["Ta", "1a", 0, 0, 0], ["Ni", "1b", 0, 0, 0.5], ["Ni", "1d", 0.5, 0.5, 0.5], ["Ni", "2e", 0, 0.5, 0.5], ["Ni", "2f", 0, 0.5, 0], ["Ni", "8r", 0.252, 0.252, 0.2563], ["Al", "1c", 0.5, 0.5, 0]]}}, "notes_on_the_results": {"notes": ["The relaxed crystal is itself among the listed phases, one from Alexandria."]}, "run_times": {"relaxation_and_ground_state": ["The learned potential PET-OMat, first guess at the structure, which DFT may not use (16 atoms): 8 s on 4 vCPUs (Intel Xeon).", "r²SCAN single point, 12 runs (16 atoms): from 22 s (245 k-points, light settings) to 70 s (245 k-points, spin-polarised, light settings) on 4 vCPUs (Intel Xeon), summing to 9.7 min.", "r²SCAN single point, 5 runs: from 18 s (16 atoms, 1,210 k-points) to 1.9 min (16 atoms, 1,176 k-points, spin-polarised) on 16 vCPUs (Intel Xeon), summing to 6.2 min.", "r²SCAN relaxation, 3 runs: from 11 s (16 atoms, 216 k-points, 7 steps) to 10 min (32 atoms, 588 k-points, spin-polarised, 5 steps) on 16 vCPUs (Intel Xeon), summing to 11 min.", "r²SCAN single point with band energies (16 atoms, 1,176 k-points, bands at 144 k-points, spin-polarised): 2.2 min on 16 vCPUs (Intel Xeon).", "r²SCAN single point with density of states (16 atoms, 108 k-points, 864-point k-mesh for the density of states, spin-polarised): 23 s on 16 vCPUs (Intel Xeon).", "r²SCAN+SOC single point with density of states (16 atoms, 108 k-points, 864-point k-mesh for the density of states): 2.1 min on 16 vCPUs (Intel Xeon).", "Together these used 6.5 vCPU-hours."]}}